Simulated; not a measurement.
{"formula": "K3Y2NpTe6", "space_group": "C2/m", "property": "relaxed structure and formation energy", "method": {"name": "r²SCAN+rVV10", "program": "dft", "known_error": "On compounds of Pa to Cm in our tests, with or without rVV10, it missed over 50 measured formation enthalpies by 0.07 to 0.08 eV per atom and 147 volumes by 2.2% on average."}, "notes": ["A learned potential took the relaxation's first steps, and DFT finished it. No distortion of lower symmetry was looked for, except any that an order of spins or orbitals brings, so the crystal may be unstable against one.", "The values with spin–orbit coupling rest on a further run, with no atom moved and the spins started along c. All the others leave it out. With Pa to Cm we haven't tested the coupling's effect on the formation energy against measurement, and it can differ much between functionals and between programs.", "The hull is built from a list of measured and predicted phases of these elements, in the same method. Most of those were relaxed by a learned potential and then loosely by DFT, which in a few left the potential's cell as it was.", "In our tests the cohesive energies of 22 transition metals missed by 0.4 eV per atom on average, and a compound carries its elements' errors in proportion.", "In our tests the cohesive energies of Th to Cm missed by up to 1 eV per atom.", "A label such as K1 counts that element's sites, in the structure's order.", "The formation energy is relative to bcc K, hcp Y (ferromagnetic in r²SCAN+rVV10, unlike the real metal; the moments lower that metal by about 40 meV per Y atom), α-Np and trigonal Te.", "Our list of phases has no other structure of this formula, so none was compared.", "A partly filled 5f shell has several states in r²SCAN, and a calculation can end in one that is up to 0.1 eV per atom above the lowest, with another gap and another ranking of the magnetic orders.", "The moments on neptunium are the spins alone, without the orbital moment, which opposes the spin and is usually as large or larger. The real moments on neptunium, and their order, may be quite different, or they may vanish.", "Neptunium has no stable isotope, so this crystal is radioactive.", "With moments on an open 5f shell, the gap in r²SCAN+rVV10 was typically one to two thirds of HSE06's in our tests, both without spin–orbit coupling, which may narrow them.", "With spin–orbit coupling a gap in r²SCAN+rVV10 is usually too narrow, so it needn't be nearer the real one than the gap without.", "r²SCAN+rVV10 can choose the wrong magnetic order, or give one to a crystal that really has none."], "caution": "Some of these results are doubtful; see the notes after them.", "values": {"formation_energy_eV_per_atom": -1.587, "energy_above_hull_meV_per_atom": 0, "cohesive_energy_eV_per_atom": 4.2, "band_gap_eV": 1.04, "gap_is_direct": false, "least_direct_gap_eV": 1.31, "density_g_per_cm3": 5.05, "volume_Å3_per_atom": 35.59, "magnetic_order": "ferromagnetic", "kind_of_order_is_decided_in_this_method": false, "net_moment_μB_per_formula_unit": 4.0, "formation_energy_with_spin_orbit_eV_per_atom": -1.562, "band_gap_with_spin_orbit_eV": 0.74, "dimensions_of_bonding": 3, "is_polar": false, "nearest_neighbours_Å": {"Y–Te": 3.1, "Np–Te": 3.16, "K–Te": 3.45}, "neighbours": {"K1": "6 Te (2 at 3.45 and 4 at 3.50 Å) [KTe₆ octahedron, angles 80 to 100°]", "K2": "6 Te (2 at 3.46, 2 at 3.49 and 2 at 3.51 Å) [KTe₆ octahedron, angles 80 to 101°]", "Y": "6 Te (4 at 3.10 and 2 at 3.11 Å) [YTe₆ octahedron]", "Np": "6 Te at 3.16 Å [NpTe₆ octahedron, angles 87 to 93°]", "Te1": "2 Y at 3.10 Å, 1 Np at 3.16 Å and 3 K (1 at 3.45 and 2 at 3.49 Å)", "Te2": "2 Y at 3.10 and 3.11 Å, 1 Np at 3.16 Å and 3 K (1 at 3.46, 1 at 3.50 and 1 at 3.51 Å)"}, "lowest_mixture_of_other_formulas": null, "energy_above_that_mixture_meV_per_atom": null}, "structure": {"cell": {"a": 7.815, "b": 13.497, "c": 8.502, "beta": 107.73}, "sites": [["K", "2a", 0, 0, 0], ["K", "4g", 0, 0.3352, 0], ["Y", "4h", 0, 0.1667, 0.5], ["Np", "2d", 0, 0.5, 0.5], ["Te", "4i", 0.2311, 0, 0.7129], ["Te", "8j", 0.2415, 0.3305, 0.7138]], "relaxed_in": "r²SCAN+rVV10", "before_relaxation": {"source": "a calculated one from the Alexandria database", "space_group": "C2/m", "cell": {"a": 7.837, "b": 13.596, "c": 8.643, "beta": 107.66}, "sites": [["K", "2a", 0, 0, 0], ["K", "4g", 0, 0.3341, 0], ["Y", "4h", 0, 0.1672, 0.5], ["Np", "2d", 0, 0.5, 0.5], ["Te", "4i", 0.2326, 0, 0.7095], ["Te", "8j", 0.2384, 0.331, 0.7098]]}}, "notes_on_the_results": {"notes": ["Through its 6 Te, Y shares edges with 3 Y and 3 Np. Through its 6 Te, Np shares edges with 6 Y. That count leaves out K.", "The magnetic order is undecided, since the lowest states are too close to rank with confidence.", "The gap depends on the order: in r²SCAN+rVV10 and on the same k-points, another state, with opposed spins and no net moment, has a gap that is 0.20 eV wider.", "The band gap is indirect, from Γ to the zone-boundary point k = (0.5, 0.5, −0.5). Both edges of the gap belong to the majority spin. The least direct gap within one spin lies at the zone-boundary point k = (0.5, 0.5, −0.5). Here k is in the reciprocal axes of the conventional cell.", "A run with spin–orbit coupling can settle in several states, so it was started both afresh and from the saved density of a run without the coupling. The start from the density gives the values with the coupling, since it ended 180 meV per Np atom below the fresh start, which had a gap of 0.51 eV. These starts can't rule out a still lower state. Each run that read the density was on the DFT code, and its time includes a repeat of the run that saved it."]}, "run_times": {"relaxation_and_ground_state": ["The learned potential PET-OMat, first guess at the structure, which DFT may not use (12 atoms): 10 s on 4 vCPUs (Intel Xeon).", "r²SCAN+rVV10 single point, 4 runs (12 atoms, spin-polarised): from 76 s (3×3×3 k-mesh, light settings) to 3.9 min (3×3×3 k-mesh) on 4 vCPUs (Intel Xeon), summing to 8.3 min.", "r²SCAN+rVV10 single point, 8 runs (spin-polarised): from 26 s (12 atoms, 36 k-points, light settings) to 6.5 min (24 atoms, 54 k-points) on 16 vCPUs, summing to 12 min.", "r²SCAN+rVV10 relaxation, 7 runs (spin-polarised): from 2.8 min (12 atoms, 3×3×3 k-mesh, 6 steps) to 19 min (24 atoms, 12 k-points, 7 steps) on 16 vCPUs (Intel Xeon), summing to 49 min.", "r²SCAN+rVV10 relaxation, 2 runs (24 atoms, spin-polarised, 4 steps): 7.5 min (30 k-points) and 24 min (54 k-points) on 32 vCPUs (Intel Xeon).", "r²SCAN+rVV10 single point with band energies, 4 runs (12 atoms, spin-polarised): from 65 s (18 k-points, bands at 13 k-points) to 3.0 min (120 k-points, bands at 80 k-points) on 16 vCPUs (Intel Xeon), summing to 9.4 min.", "r²SCAN+rVV10+SOC single point with band energies, 2 runs (12 atoms, 18 k-points): 6.4 min (with a search for the band edges over many further k-points) and 6.4 min (bands at 13 k-points) on 16 vCPUs.", "r²SCAN+rVV10+SOC single point with band energies, 2 runs (12 atoms, 18 k-points): 7.3 min (bands at 13 k-points) and 36 min (with a search for the band edges over many further k-points) on 4 vCPUs (Intel Xeon).", "Together these used 42 vCPU-hours."]}}